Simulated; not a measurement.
{"formula": "Fe14IrGe", "space_group": "Cmmm", "property": "orbital make-up of the electronic states", "method": {"name": "r²SCAN, with Löwdin's projections of the states", "program": "our DFT code", "known_error": "In our tests on 61 crystals, our DFT code and VASP agreed within 0.05 eV on a centre and 1 point on a share nine times in ten, but another choice of orbitals often changes a share by 10 to 60% of itself, and typically moves a centre by 0.1 eV, or by 0.3 for an early metal's d and 0.7 for a metal's p."}, "notes": ["Our DFT code projects the states on free atoms' orbitals, made orthogonal by Löwdin's method, and our own script averages over energy, so counts and shares are approximate.", "A shell's centre is the mean energy of the middle 80% of its filled states, over all its element's atoms, and its marks are the means around their 10% and 90% points. Its count includes its share of the bonds, so a formally empty shell has one too.", "Energies are from the Fermi level, and states are counted down to −12 eV, or −17 for Ge 4s and Ge 4p. A shell may have gaps between its marks, so its centre is a mean and needn't be a level. Weight in a distant band can pull a mark far out, and the centre too.", "Densities of states are of both spins, and are converged to about 5%, except beside narrow peaks and in dips. Those at the Fermi level are averaged over about 0.1 eV, so beside a steep edge they take in its tail.", "The rest of the states lies in shells that aren't named, such as most elements' outer s, or in no orbital, as between the atoms. Most metals' empty p shells aren't projected on, so their neighbours' counts and shares take in part of that weight.", "These states are calculated without spin–orbit coupling, which would split Ir 5d.", "The remaining notes are on the crystal's structure and ground state.", "r²SCAN puts the magnetic metals Cr, Fe and Co too low in energy beside many of their compounds, so one that has been made can seem unstable, most of all where that element is among its competing phases.", "The magnetic orders were compared without spin–orbit coupling, which is strong on Ir, and can change which is lowest.", "r²SCAN can give a metal moments that are too large, or that the real one lacks, and can choose the wrong order."], "structure": {"cell": {"a": 5.842, "b": 8.176, "c": 8.13}, "sites": [["Fe", "2a", 0, 0, 0], ["Fe", "2b", 0.5, 0, 0], ["Fe", "4e", 0.25, 0.25, 0], ["Fe", "4f", 0.25, 0.25, 0.5], ["Fe", "8n", 0, 0.248, 0.25], ["Fe", "8o", 0.2505, 0, 0.2422], ["Ir", "2c", 0.5, 0, 0.5], ["Ge", "2d", 0, 0, 0.5]], "relaxed_in": "r²SCAN", "starting_structure": "a calculated one from the Alexandria database"}, "values": {"filled_shells": {"Fe 3d": {"electrons_per_atom": 6.7, "centre_eV": -2.52, "lower_mark_eV": -4.6, "upper_mark_eV": -0.8}, "Ir 5d": {"electrons_per_atom": 8.1, "centre_eV": -3.6, "lower_mark_eV": -5.7, "upper_mark_eV": -1.1}, "Ge 4s": {"electrons_per_atom": 1.5, "centre_eV": -9.92, "lower_mark_eV": -11.3, "upper_mark_eV": -3.2}, "Ge 4p": {"electrons_per_atom": 3.3, "centre_eV": -4.77, "lower_mark_eV": -7.2, "upper_mark_eV": -1.5}}, "states_at_the_fermi_level_per_eV_per_atom": 0.56, "mean_states_per_eV_per_atom_in_ranges_from_the_fermi_level": {"−1.5 to 0 eV": 1.2, "−0.3 to 0 eV": 0.55, "0 to 0.3 eV": 0.48, "0 to 1.5 eV": 0.56}, "shares_at_the_fermi_level_percent": {"Fe 3d": 80, "Ir 5d": 4, "Ge 4p": 2, "Ge 4s": 1, "the rest": 13}, "states_at_the_fermi_level_per_eV_per_atom_of_its_element": {"Fe 3d": 0.52, "Ir 5d": 0.37, "Ge 4s": 0.068, "Ge 4p": 0.2}}, "ground_state": {"method": "r²SCAN", "program": "our DFT code", "energy_above_hull_meV_per_atom": 27, "magnetic_order": "ferromagnetic"}, "notes_on_the_results": {"notes": ["Within 1.5 eV of the Fermi level the density of states, per eV and atom and averaged over about 0.1 eV, is highest (1.69) at −1.20 eV. Within 1.5 eV of the Fermi level it is lowest (0.41) at +0.30 eV."]}, "run_times": {"this_property": ["Our DFT code, r²SCAN single point with density of states (16 atoms, 320 k-points, 1,568-point k-mesh for the density of states, spin-polarised): 86 s on 16 vCPUs (AMD EPYC)."]}}